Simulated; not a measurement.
{"formula": "Y6PtSe2S3", "space_group": "C2/m", "property": "band gap", "method": {"name": "HSE06, without phonons or spin–orbit coupling, but for the values that name the coupling", "program": "dft", "known_error": "In our tests HSE06 closed several narrow gaps, of up to 0.3 eV, and an optical one of 0.75 eV. A zero can also be false where the real crystal has a lower symmetry."}, "notes": ["The calculation keeps the crystal's symmetry, so it could miss a gap that needs orbitals or charges to order, or atoms to pair."], "values": {"band_gap_eV": 0.0, "band_gap_with_spin_orbit_eV": 0.0}, "structure": {"cell": {"a": 17.531, "b": 3.951, "c": 8.098, "beta": 103.01}, "sites": [["Y", "4i", 0.1634, 0, 0.5948], ["Y", "4i", 0.1657, 0, 0.0735], ["Y", "4i", 0.4971, 0, 0.2405], ["Pt", "2a", 0, 0, 0], ["Se", "4i", 0.3317, 0, 0.6608], ["S", "2c", 0, 0, 0.5], ["S", "4i", 0.3293, 0, 0.1663]], "relaxed_in": "r²SCAN", "starting_structure": "a calculated one from the Alexandria database"}, "ground_state": {"method": "r²SCAN", "program": "dft", "energy_above_hull_meV_per_atom": 21, "band_gap_eV": 0.0, "band_gap_with_spin_orbit_eV": 0.0, "magnetic_order": "none"}, "notes_on_the_results": {"notes": ["When HSE06 is made self-consistent with spin–orbit coupling, there is still no gap."]}, "run_times": {"this_property": ["HSE06 single point with band energies (12 atoms, 64 k-points, bands at 15 k-points): 44 s on 16 vCPUs (AMD EPYC).", "HSE06 single point (12 atoms, 64 k-points): 19 s on 16 vCPUs (AMD EPYC).", "r²SCAN+SOC single point with band energies (12 atoms, 108 k-points, with a search for the band edges over many further k-points): 99 s on 16 vCPUs (AMD EPYC).", "HSE06+SOC single point with band energies (12 atoms, 64 k-points, bands at 5 k-points): 2.9 min on 32 vCPUs (AMD EPYC).", "Together these used 2.3 vCPU-hours."]}}